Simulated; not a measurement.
{"formula": "C4H7NO5", "space_group": "P2_12_12_1", "property": "orbital make-up of the electronic states", "method": {"name": "r²SCAN+rVV10, with Löwdin's projections of the states", "program": "our DFT code", "known_error": "In our tests on 61 crystals, our DFT code and VASP agreed within 0.05 eV on a centre and 1 point on a share nine times in ten, but another choice of orbitals often changes a share by 10 to 60% of itself, and typically moves a centre by 0.1 eV, or by 0.3 for an early metal's d and 0.7 for a metal's p."}, "notes": ["Our DFT code projects the states on free atoms' orbitals, made orthogonal by Löwdin's method, and our own script averages over energy, so counts and shares are approximate.", "A shell's centre is the mean energy of the middle 80% of its filled states, over all its element's atoms, and its marks are the means around their 10% and 90% points. Its count includes its share of the bonds, so a formally empty shell has one too.", "Energies are from the valence-band top, and states are counted down to −12 eV. A shell may have gaps between its marks, so its centre is a mean and needn't be a level. Weight in a distant band can pull a mark far out, and the centre too.", "The shares of the highest filled and the lowest empty state are means over any states that are degenerate with them. Those within 0.3 eV can differ, since a flatter band nearby can outweigh that state.", "The rest of the states lies in shells that aren't named, such as most elements' outer s, or in no orbital, as between the atoms.", "The remaining notes are on the crystal's structure and ground state.", "In a crystal of molecules, the gap in r²SCAN+rVV10 was typically 35 to 45% narrower than by G₀W₀ in our tests."], "caution": "Some of these results are doubtful; see the notes after them.", "values": {"filled_shells": {"C 2p": {"electrons_per_atom": 2.2, "centre_eV": -5.84, "lower_mark_eV": -9.8, "upper_mark_eV": -2.0}, "H 1s": {"electrons_per_atom": 0.5, "centre_eV": -6.68, "lower_mark_eV": -10.2, "upper_mark_eV": -2.3}, "O 2p": {"electrons_per_atom": 4.7, "centre_eV": -3.61, "lower_mark_eV": -8.2, "upper_mark_eV": -0.7}, "N 2p": {"electrons_per_atom": 4.1, "centre_eV": -5.37, "lower_mark_eV": -9.3, "upper_mark_eV": -0.9}}, "shares_within_0.3_eV_of_the_valence_band_top_percent": {"O 2p": 78, "C 2p": 13, "N 2p": 3, "H 1s": 2, "the rest": 4}, "shares_within_0.3_eV_of_the_conduction_band_bottom_percent": {"C 2p": 52, "O 2p": 26, "N 2p": 8, "H 1s": 7, "the rest": 7}, "shares_of_the_highest_filled_state_percent": {"O 2p": 79, "C 2p": 13, "N 2p": 3, "H 1s": 2, "the rest": 3}, "shares_of_the_lowest_empty_state_percent": {"C 2p": 51, "O 2p": 27, "H 1s": 8, "N 2p": 8, "the rest": 7}}, "structure": {"cell": {"a": 5.884, "b": 7.881, "c": 11.703}, "sites": [["C", "4a", 0.004, 0.0696, 0.0663], ["C", "4a", 0.0115, 0.9185, 0.1481], ["C", "4a", 0.2189, 0.5667, 0.4992], ["C", "4a", 0.2211, 0.9299, 0.2237], ["H", "4a", 0.0434, 0.943, 0.5295], ["H", "4a", 0.0098, 0.1866, 0.1167], ["H", "4a", 0.0024, 0.2041, 0.7737], ["H", "4a", 0.0764, 0.1839, 0.3697], ["H", "4a", 0.1338, 0.4301, 0.2938], ["H", "4a", 0.1577, 0.0092, 0.9195], ["H", "4a", 0.1723, 0.3005, 0.6696], ["O", "4a", -0.0032, 0.2682, 0.4162], ["O", "4a", 0.1066, 0.441, 0.9301], ["O", "4a", 0.1908, 0.0709, 0.9909], ["O", "4a", 0.2283, 0.5702, 0.6034], ["O", "4a", 0.2471, 0.9414, 0.7845], ["N", "4a", 0.1419, 0.2022, 0.7231]], "relaxed_in": "r²SCAN+rVV10", "starting_structure": "a measured one from the Crystallography Open Database"}, "ground_state": {"method": "r²SCAN+rVV10", "program": "our DFT code", "energy_above_hull_meV_per_atom": 144, "magnetic_order": "none"}, "notes_on_the_results": {"notes": ["What a shell has below the lowest energy that is counted, as in the 2s bands of N, O and F, is left out, so its count can be short. That limit may run through a band here, so the marks and centres of H 1s may depend on it.", "The remaining notes are on the crystal's structure and ground state.", "Its volume ends 5% smaller than in the measured structure from which it began. The calculation leaves out thermal and zero-point expansion."]}, "run_times": {"this_property": ["Our DFT code, r²SCAN+rVV10 single point with density of states (68 atoms, 60 k-points, 350-point k-mesh for the density of states): 4.9 min on 16 vCPUs (Intel Xeon)."]}}